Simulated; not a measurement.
{"formula": "CaMgZn10", "space_group": "Pmmm", "property": "relaxed structure and formation energy", "method": {"name": "r²SCAN", "program": "dft", "known_error": "On alloys and other crystals with few anions or none in our tests, it missed measured formation enthalpies by 0.05 eV per atom and volumes by 1.5% on average. Its competing phases and elements may have used any of our builds. Put on one zero, their energies agreed within 0.13 meV per atom in nine of ten, but about one magnetic run in fifty ended in another state."}, "notes": ["A learned potential took the relaxation's first steps, and DFT finished it. No distortion of lower symmetry was looked for, except any that an order of spins or orbitals brings, so the crystal may be unstable against one.", "The hull is built from a list of measured and predicted phases of these elements, in the same method. Most of those were relaxed by a learned potential and then loosely by DFT, which in a few left the potential's cell as it was.", "The states at the Fermi level are averaged over about 0.1 eV.", "A label such as Zn1 counts that element's sites, in the structure's order.", "The formation energy is relative to fcc Ca, hcp Mg and hcp Zn.", "Our list of phases has no other structure of this formula, so none was compared."], "values": {"formation_energy_eV_per_atom": -0.151, "energy_above_hull_meV_per_atom": 62, "cohesive_energy_eV_per_atom": 1.69, "band_gap_eV": 0.0, "states_at_fermi_level_per_eV_per_atom": 0.28, "unenhanced_sommerfeld_coefficient_mJ_per_K2_per_mol_of_atoms": 0.65, "density_g_per_cm3": 6.03, "volume_Å3_per_atom": 16.47, "magnetic_order": "none", "dimensions_of_bonding": 3, "is_polar": false, "nearest_neighbours_Å": {"Zn–Zn": 2.53, "Mg–Zn": 2.89, "Ca–Zn": 3.07}, "neighbours": {"Ca": "18 Zn (4 at 3.07, 2 at 3.12 and 12 at 3.33 Å)", "Mg": "18 Zn (6 at 2.89 to 2.95 and 12 at 3.33 to 3.37 Å)", "Zn1": "8 Zn (4 at 2.53 and 4 at 2.63 Å) and 4 Mg at 3.33 Å [distorted icosahedron]", "Zn2": "8 Zn (4 at 2.61 and 4 at 2.67 Å) and 4 Ca at 3.33 Å [distorted icosahedron]", "Zn3": "9 Zn at 2.53 to 2.98 Å, 2 Mg at 2.95 Å and 1 Ca at 3.12 Å", "Zn4": "8 Zn (4 at 2.55, 2 at 2.67 and 2 at 2.98 Å), 1 Mg at 2.89 Å and 2 Ca at 3.07 Å", "Zn5": "8 Zn at 2.55 to 2.63 Å, 2 Ca at 3.33 Å and 2 Mg at 3.37 Å [distorted icosahedron]"}, "lowest_mixture_of_other_formulas": [{"formula": "Ca4MgZn43", "space_group": "C222", "share_of_atoms": 0.571, "formation_energy_eV_per_atom": -0.207, "structure_is_by_analogy": true}, {"formula": "CaMg2Zn9", "space_group": "R-3m", "share_of_atoms": 0.429, "formation_energy_eV_per_atom": -0.221, "structure_is_from": "Alexandria"}], "energy_above_that_mixture_meV_per_atom": 62}, "structure": {"cell": {"a": 4.197, "b": 5.182, "c": 9.089}, "sites": [["Ca", "1a", 0, 0, 0], ["Mg", "1g", 0, 0.5, 0.5], ["Zn", "1d", 0.5, 0, 0.5], ["Zn", "1f", 0.5, 0.5, 0], ["Zn", "2q", 0, 0, 0.3437], ["Zn", "2r", 0, 0.5, 0.1817], ["Zn", "4v", 0.5, 0.247, 0.2477]], "relaxed_in": "r²SCAN", "before_relaxation": {"source": "a calculated one from the Alexandria database", "space_group": "Pmmm", "cell": {"a": 4.298, "b": 5.245, "c": 9.192}, "sites": [["Ca", "1a", 0, 0, 0], ["Mg", "1g", 0, 0.5, 0.5], ["Zn", "1d", 0.5, 0, 0.5], ["Zn", "1f", 0.5, 0.5, 0], ["Zn", "2q", 0, 0, 0.3442], ["Zn", "2r", 0, 0.5, 0.1804], ["Zn", "4v", 0.5, 0.247, 0.2479]]}}, "notes_on_the_results": {"notes": ["No lower state came from starting with parallel spins."]}, "run_times": {"relaxation_and_ground_state": ["The learned potential PET-MAD, first guess at the structure, which DFT may not use (12 atoms): 15 s on 4 vCPUs (Intel Xeon).", "r²SCAN single point, 5 runs (12 atoms): from 10 s (168 k-points, light settings) to 23 s (448 k-points) on 4 vCPUs (AMD EPYC), summing to 88 s.", "r²SCAN relaxation (12 atoms, 180 k-points, 5 steps): 12 s on 16 vCPUs (AMD EPYC).", "r²SCAN single point with band energies (12 atoms, 252 k-points, bands at 210 k-points): 7 s on 16 vCPUs (AMD EPYC).", "Together these used 12 vCPU-minutes."]}}